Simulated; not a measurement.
{"formula": "AgRhO2", "space_group": "R-3m", "property": "point defect", "of": {"defect": "interstitial O"}, "method": {"name": "HSE06 supercell at one k-point, with the atoms held where r²SCAN left them after a search in PBEsol, and corrected for its size", "program": "VASP 6.6.1, with our DFT code for the band gap and the permittivities, and pydefect 0.10.1 for the correction", "known_error": "This sort of defect wasn't checked systematically, but donors' levels deeper than 0.1 eV were 0.3 eV from measured ones on average, and anion vacancies' 0.5 eV."}, "notes": ["Charges from 0 to −2 were calculated, in a supercell of 72 atoms whose images lie 9.9 Å apart. There, at one mean-value k-point, away from Γ, VASP relaxed eleven defect structures with PBEsol, and then, with r²SCAN, the best at each charge that the defect held. A relaxation stops, often at its first step in the second functional, once it is predicted to gain under 4 meV more in the first or 8 meV in the second, and that gain is counted. One that runs out of steps may have up to 50 meV left. The size correction (after Kumagai and Oba) uses a static permittivity of 11.8 to 12.4 by axis.", "Each charge's spin was chosen at a k-point that splits degenerate levels, and in PBEsol unless another came close there, so a higher one may be the true one. Only its likeliest places were calculated, so a lower one may have been missed. Only the nearest neighbours are listed, so longer bonds may be left out.", "The remaining notes are on the crystal's structure and ground state.", "r²SCAN puts Cu's and Ag's filled d levels too high, so such a compound's gap is typically 0.8 to 1.5 eV too narrow, and can close."], "caution": "Some of these results are doubtful; see the notes after them.", "structure": {"cell": {"a": 3.075, "c": 18.684}, "sites": [["Ag", "3a", 0, 0, 0], ["Rh", "3b", 0, 0, 0.5], ["O", "6c", 0, 0, 0.1126]], "relaxed_in": "r²SCAN", "starting_structure": "a calculated one from the Materials Project"}, "values": {"host_band_gap_eV": 2.11, "stable_charges": null, "transition_levels": [{"charges": "0/-1", "above_valence_band_eV": null, "below_conduction_band_eV": null}]}, "ground_state": {"method": "r²SCAN", "program": "our DFT code", "energy_above_hull_meV_per_atom": 0, "magnetic_order": "none"}, "notes_on_the_results": {"notes": ["VASP then ran HSE06 on four of the defect's structures and on the perfect cell, with the atoms held. Those are the states that were stable in r²SCAN or might become so, and the hybrid hasn't tested any other charge. The valence-band top is the perfect cell's highest level, moved by r²SCAN's step from its k-point to the true top, and the gap of 2.1 eV is HSE06's by our DFT code.", "The study in r²SCAN has these doubts. The energy at a charge of −2 turns on whether one of its orbitals shifts with a band edge from r²SCAN to HSE06, so neither that nor its levels are settled. A separate search, for the crystal's doping limits, found this defect lower, with a formation energy at the valence-band top of 4.06 eV at a charge of −1. So which charges are stable isn't settled, nor is any level or energy that this undercuts. Whether a charge more negative than −1 is stable isn't known, since that turns on an energy that this method can't give. The hybrid ran only on its structures, so a level beside a charge of 0, −1 and −2 isn't settled here either.", "As the Fermi level rises through the gap, the defect's charge seems to go from 0 to −1. (0/−1) isn't settled, and came out 0.75 eV above the valence-band top and 1.36 eV below the conduction-band bottom. No positive state was found to be stable in the gap.", "Counting from the valence-band top, the study from r²SCAN's energies, in the same gap, has (0/−1) at 1.30 eV; (−1/−2) at 1.81 eV. Not all of that study's levels are settled.", "At a charge of −1, with one unpaired electron and 66% of the atoms' spin on one O and one Ag, it has 3 Ag at 2.02 to 2.12 Å. At a charge of 0, it has 1 Rh at 2.03 Å, 3 Ag at 2.20 Å and 3 O at 2.34 Å.", "At a charge of 0, HSE06 leaves a force of 0.8 eV/Å, net of any in the perfect cell, on an atom, so that state might gain up to some tenths of an eV by relaxing.", "This method has missed carriers that trap themselves on low-spin Co in its oxides, so it may miss one on Rh here, and a level near a band edge may in truth be deeper. No run was made at a positive charge, since the search stops where PBEsol shows no level of the defect's own for more holes, so such a state isn't ruled out."]}, "run_times": {"this_property": ["Our DFT code, r²SCAN single point (4 atoms, 256 k-points): 4 s on 4 vCPUs (AMD EPYC).", "Our DFT code, HSE06 single point with band energies (4 atoms, 432 k-points, bands at 4 k-points): 52 s on 16 vCPUs (AMD EPYC).", "Our DFT code, r²SCAN single point with band energies (4 atoms, 432 k-points, bands at 4 k-points): 4 s on 4 vCPUs (AMD EPYC).", "Our DFT code, r²SCAN DFPT Γ-point phonons, permittivity and Born charges with their ground state (4 atoms, 400 k-points, further k-points of its own for the field's response): 33 s on 4 vCPUs (Intel Xeon).", "pydefect, finite-size charge corrections, 12 runs: 2 to 4 s each on 4 vCPUs, summing to 32 s.", "Its runs, timed or not, include those on the perfect crystal, and the semilocal search for the defect's structures."]}}